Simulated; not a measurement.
{"formula": "BaCaMnS3", "space_group": "Pnma", "property": "band gap", "method": {"name": "HSE06, without phonons or spin–orbit coupling", "program": "dft", "known_error": "In our tests on eight chalcogenides of divalent manganese, HSE06 missed the measured gap by 0.3 eV on average, and was about 1 eV too narrow in the one oxide."}, "notes": ["Whether the gap is direct is judged in the zone of the magnetic cell, which is twice as large as the crystal's primitive cell and folds its bands.", "Excitations within a partly filled d shell can absorb light far below this gap.", "The remaining notes are on the crystal's structure and ground state.", "r²SCAN can choose the wrong magnetic order, or give one to a crystal that really has none."], "structure": {"cell": {"a": 8.547, "b": 4.029, "c": 17.048}, "sites": [["Ba", "4c", 0.2361, 0.25, 0.0406], ["Ca", "4c", 0.0755, 0.25, 0.7782], ["Mn", "4c", 0.1291, 0.25, 0.3619], ["S", "4c", 0.0061, 0.25, 0.6052], ["S", "4c", 0.1852, 0.25, 0.227], ["S", "4c", 0.3835, 0.25, 0.4141]], "relaxed_in": "r²SCAN", "starting_structure": "a calculated one from the Open Quantum Materials Database"}, "values": {"band_gap_eV": 2.68, "gap_type": "direct", "least_direct_gap_eV": 2.68}, "ground_state": {"method": "r²SCAN", "program": "dft", "energy_above_hull_meV_per_atom": 69, "band_gap_eV": 1.83, "magnetic_order": "antiferromagnetic"}, "run_times": {"this_property": ["HSE06 single point with band energies (48 atoms, 4 k-points, bands at 6 k-points, spin-polarised): 1.7 min on 32 vCPUs (Intel Xeon)."]}}